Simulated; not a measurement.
{"formula": "Ag2O", "space_group": "Pn-3m", "property": "electronic permittivity and Born charges", "method": {"name": "HSE06 perturbation theory, with the ions held, on the structure from r²SCAN", "program": "dft", "known_error": "In our tests of HSE06 on 19 crystals without moments, the electronic permittivity was typically 2% from the measured one, and at worst 35% too low."}, "notes": ["The indices and the reflectance, at normal incidence, hold well below the gap and above the vibrations, and the polarisability is by Clausius and Mossotti's relation.", "Tensors have x along a and y in the plane of a and b, and a Born tensor is that of the atom at its site's listed position, with a row for each direction of the field.", "The structure's stability wasn't tested in HSE06.", "The remaining notes are on the crystal's structure and ground state.", "r²SCAN puts Cu's and Ag's filled d levels too high, so such a compound's gap is typically 0.8 to 1.5 eV too narrow, and can close."], "caution": "Some of these results are doubtful; see the notes after them.", "structure": {"origin_choice": 2, "cell": {"a": 4.757}, "sites": [["Ag", "4b", 0, 0, 0], ["O", "2a", 0.25, 0.25, 0.25]], "relaxed_in": "r²SCAN", "starting_structure": "a measured one from the Crystallography Open Database"}, "values": {"electronic_permittivity": 5.44, "refractive_index": 2.33, "principal_refractive_indices": [2.332, 2.332, 2.332], "birefringence": 0.0, "reflectance_below_the_gap": 0.16, "electronic_polarisability_Å3_per_formula_unit": 7.67, "electronic_permittivity_tensor": [[5.44, 0, 0], [0, 5.44, 0], [0, 0, 5.44]], "born_charges_e": [{"site": "Ag", "mean": 0.84, "tensor": [[0.84, 0.57, 0.57], [0.57, 0.84, 0.57], [0.57, 0.57, 0.84]]}, {"site": "O", "mean": -1.69}]}, "measured": ["Measured: refractive index 2.7."], "ground_state": {"method": "r²SCAN", "program": "dft", "energy_above_hull_meV_per_atom": 0, "magnetic_order": "none"}, "notes_on_the_results": {"notes": ["Where the gap without exact exchange is narrow or closed, as it is here, HSE06's electronic permittivity can be far off."]}, "run_times": {"this_property": ["HSE06 single point (6 atoms, 5×5×5 k-mesh): 9 s on 16 vCPUs (AMD EPYC).", "HSE06 DFPT permittivity and Born charges with their ground state (6 atoms, 5×5×5 k-mesh, 6×6×6 k-mesh for the field's response in a reduced basis, 3×3×3 k-mesh for the exact exchange in that response): 2.1 min on 16 vCPUs (AMD EPYC).", "Together these used 37 vCPU-minutes."]}}